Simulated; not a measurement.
{"material": "amorphous SiO₂/largely crystalline HfO₂ with an oxide layer of 75% P and 25% Ba", "family": "dipole layers between amorphous silica and largely crystalline hafnia", "design": {"dopant": "P", "codopant": "Ba", "share": 25}, "added_cations_1e14_per_cm2": {"Ba": 1.81, "P": 5.44}, "method": "Learned potentials made this structure. NEP89 quenched the two films, and PET-MAD relaxed them, and then, with every mass set to 25 u, melted the middle of the stack at 5000 K, held it at 3200 K for 4.5 ps, cooled it to 1400 K in 9 ps and then to 100 K, and relaxed it. r²SCAN at 500 eV (PAW, Γ point, dipole correction) then relaxed it for up to 12 steps, towards 0.12 eV/Å. Atoms tagged 0 stayed where the potentials put them, and those tagged 2 moved as one body. The undoped stacks' and crystalline oxides' values were calculated beforehand in the DFT code, with the same PAW files. A threshold shift is the vacuum step of a blank, which is the same stack with a layer of HfO₂, less this stack's. In trials with P alone, no chain of bonds joined the silica to the hafnia in 3 of 16 cells. The shift of such a cell is that of two separate faces with the oxide between them, and not of a bonded gate stack.", "check_against_measurements": "This method missed its check: for six elements, differences between mean shifts were 0.32 V off, where 0.25 was allowed and predicting no change gives 0.44. That supports a large change's direction, and not its size. The other quantities are unchecked. No measured shift was compared for Ba. No measured shift was compared for P.", "limits": "There is no silicon channel, gate metal or fixed charge, and the layer was put at the interface by hand. The potentials have no explicit long-range electrostatics. PET-MAD's energies favour large dipoles more than r²SCAN's do, so it probably exaggerates differences between layers. The slab's free faces can set its gap. The melt's height is fixed by an assumed volume for each oxide, which the added thickness mostly repeats.", "note": "This is one small glass. Its step scatters from glass to glass by 0.6 to 1.2 V, depending on the layer, so only the mean of many is a prediction. A state's shares are as the DFT code divides it among the atoms, and another division would give other shares.", "zero_of_the_shifts": "The blank only adds HfO₂ to HfO₂, which should shift nothing, yet its vacuum step lies 0.26 ± 0.05 V from that of the stack with no layer, for an unknown cause. So the zero of these shifts is unsure by about that much, and those from the blank were mostly more negative than the measured ones.", "threshold_shift_of_all_cells_V": {"mean": -0.817, "standard_error": 0.097, "cells": 127, "mean_from_the_stack_with_no_layer": -0.553}, "r2SCAN": {"vacuum_step_hafnia_less_silica_eV": -0.429, "slab_gap_eV": 3.551, "highest_filled_state_shares": {"O": 0.95, "Si": 0.0, "Hf": 0.05, "P": 0.0, "Ba": 0.0}, "lowest_empty_state_shares": {"O": 0.4, "Si": 0.0, "Hf": 0.6, "P": 0.0, "Ba": 0.0}, "threshold_shift_V": -1.215, "largest_force_left_eV_per_angstrom": 0.108, "dopants": {"Ba": {"effective_coordination_number": 3.88, "oxygen_bond_angstrom": 2.633, "share_of_its_oxygens_on_Si": 0.25, "share_of_its_oxygens_on_Hf": 0.38}, "P": {"effective_coordination_number": 3.9, "oxygen_bond_angstrom": 1.534, "share_of_its_oxygens_on_Si": 0.23, "share_of_its_oxygens_on_Hf": 0.5}}, "Si_O_Si_bridges": 44, "oxygens_on_one_Si": 8, "O_O_bonds": 0}, "structure_from_the_learned_potentials": {"cell_angstrom": [10.5, 10.5, 30.0], "elements": "O Si Si O O Si Si O O Si O O Si O O O O O Si O O O O O O O O O Si O O Si O O O Si Si O O O Si O O O Si O O Si O O Si Si Si O Si O O O O Si O O Si Si Si O Si Si O O O O O O Hf O Hf Hf O O O O Hf Hf O Hf O O O O O O Hf Hf O O Hf Hf O O Hf O O Hf Hf O O O O Hf Hf O O Hf O O Hf O O O O O Hf O O Hf O Hf O Hf O O O O Hf O O O Hf O O O O Hf O P P P O O O O O O O O P O P O Ba Ba P O O O O O O", "tags": "0111010000010110100011110101010100000000111101111010001110010101110110011122112221212211122212112211221222211112112111221212121112222212112211211111111111111111111111111", "positions_angstrom": [[0.079, 10.281, 7.573], [1.348, 3.255, 12.897], [6.8, 6.581, 9.88], [0.874, 3.455, 9.682], [1.404, 2.57, 7.369], [6.699, 3.624, 8.924], [5.028, 10.358, 6.938], [2.867, 2.865, 5.259], [10.083, 4.404, 7.593], [9.795, 4.608, 5.982], [2.537, 8.238, 8.342], [1.372, 2.044, 11.749], [1.362, 2.436, 5.748], [9.154, 8.557, 12.014], [6.222, 10.469, 10.732], [9.0, 10.304, 5.414], [8.389, 6.9, 10.151], [5.268, 10.115, 8.517], [1.043, 3.939, 8.169], [8.203, 4.44, 5.63], [8.526, 9.451, 9.454], [5.91, 6.207, 11.215], [4.402, 4.122, 11.773], [0.252, 8.546, 10.006], [4.459, 1.349, 6.634], [0.097, 3.344, 13.881], [0.972, 0.906, 5.358], [4.213, 8.88, 10.896], [0.024, 10.211, 5.936], [1.374, 4.706, 12.125], [4.045, 9.175, 6.404], [5.897, 1.505, 10.991], [6.815, 3.069, 7.413], [0.403, 8.743, 5.414], [2.076, 5.134, 7.774], [9.358, 0.05, 8.626], [3.682, 5.298, 7.996], [0.218, 3.483, 5.221], [10.279, 6.094, 5.532], [7.656, 1.917, 5.295], [4.422, 5.574, 11.108], [0.963, 7.328, 12.584], [9.219, 6.374, 13.527], [2.815, 2.972, 13.6], [0.621, 7.326, 6.155], [3.966, 5.381, 9.576], [8.036, 3.555, 9.921], [5.358, 9.289, 9.91], [9.598, 2.724, 11.521], [2.228, 7.192, 5.944], [9.969, 7.72, 13.154], [4.264, 2.882, 6.105], [7.805, 0.562, 6.159], [8.265, 0.832, 7.704], [0.301, 2.212, 10.543], [5.719, 2.575, 9.742], [6.568, 5.262, 8.902], [6.435, 10.212, 6.155], [4.238, 3.925, 7.363], [1.692, 6.208, 11.655], [4.31, 6.599, 7.243], [1.409, 6.389, 10.061], [3.308, 7.849, 6.953], [4.271, 2.996, 12.887], [1.171, 7.646, 9.024], [10.145, 1.023, 9.704], [7.058, 3.302, 5.842], [9.183, 8.32, 10.412], [3.294, 6.438, 11.899], [5.545, 3.432, 5.226], [0.199, 7.421, 7.739], [9.024, 2.351, 18.455], [10.119, 7.32, 21.156], [3.677, 9.578, 18.075], [4.242, 3.774, 23.253], [0.36, 3.776, 24.728], [6.598, 9.257, 20.881], [5.261, 8.575, 17.349], [5.658, 5.529, 22.77], [3.128, 5.524, 22.965], [2.802, 0.272, 24.776], [7.001, 0.744, 20.283], [6.906, 2.023, 24.354], [3.363, 5.459, 20.22], [8.379, 5.524, 22.966], [6.907, 9.022, 24.354], [5.044, 9.432, 15.668], [1.489, 8.796, 19.319], [5.359, 3.299, 14.07], [8.051, 7.272, 24.777], [5.611, 3.777, 24.726], [5.655, 2.026, 22.768], [0.718, 6.037, 17.299], [1.657, 9.021, 24.355], [9.615, 3.628, 21.211], [1.93, 0.097, 21.006], [1.656, 5.522, 24.356], [4.243, 7.274, 23.255], [8.967, 9.194, 19.225], [1.574, 6.151, 19.216], [1.656, 2.023, 24.354], [0.361, 0.276, 24.727], [10.044, 5.203, 15.959], [9.494, 3.774, 23.254], [9.493, 7.275, 23.254], [0.36, 7.278, 24.73], [0.406, 2.027, 22.77], [6.945, 3.309, 20.587], [9.51, 0.372, 21.169], [9.129, 4.637, 14.409], [6.971, 5.537, 20.796], [3.129, 9.023, 22.966], [4.849, 4.37, 16.182], [0.013, 5.397, 20.455], [8.052, 0.272, 24.776], [1.763, 4.148, 20.8], [8.598, 2.074, 20.404], [3.672, 1.834, 19.471], [2.801, 7.27, 24.778], [3.128, 2.025, 22.964], [7.239, 7.462, 21.234], [8.378, 9.024, 22.966], [3.299, 9.24, 20.039], [2.802, 3.773, 24.779], [3.639, 4.596, 18.3], [9.492, 0.274, 23.252], [4.644, 0.107, 21.194], [5.363, 2.013, 20.616], [4.189, 3.637, 21.204], [4.242, 0.274, 23.253], [5.61, 0.278, 24.726], [0.408, 5.528, 22.771], [8.379, 2.025, 22.964], [5.61, 7.277, 24.729], [0.156, 9.208, 20.621], [0.407, 9.027, 22.77], [9.708, 9.404, 16.802], [7.421, 8.463, 17.394], [6.907, 5.522, 24.355], [5.657, 9.027, 22.771], [5.334, 5.711, 19.833], [8.626, 5.5, 19.799], [8.052, 3.772, 24.778], [2.166, 2.141, 20.756], [7.197, 4.464, 15.211], [5.73, 4.626, 14.852], [3.854, 5.335, 17.003], [8.865, 8.496, 17.865], [10.064, 8.716, 14.432], [0.148, 4.271, 18.448], [5.464, 8.734, 19.469], [0.571, 2.356, 16.855], [4.563, 6.685, 17.091], [6.192, 7.966, 9.357], [3.533, 7.382, 21.006], [0.748, 1.983, 19.33], [0.365, 9.03, 15.754], [9.579, 7.165, 17.865], [8.17, 3.227, 11.44], [7.263, 2.02, 11.755], [4.369, 8.467, 13.438], [2.904, 1.156, 16.832], [0.006, 2.748, 18.172], [2.515, 5.468, 16.294], [4.706, 1.634, 12.109], [5.302, 5.882, 14.192], [1.267, 10.179, 15.511], [7.967, 4.298, 12.44], [1.076, 7.767, 16.199]]}, "structure_after_r2SCAN": {"cell_angstrom": [10.5, 10.5, 30.0], "elements": "O Si Si O O Si Si O O Si O O Si O O O O O Si O O O O O O O O O Si O O Si O O O Si Si O O O Si O O O Si O O Si O O Si Si Si O Si O O O O Si O O Si Si Si O Si Si O O O O O O Hf O Hf Hf O O O O Hf Hf O Hf O O O O O O Hf Hf O O Hf Hf O O Hf O O Hf Hf O O O O Hf Hf O O Hf O O Hf O O O O O Hf O O Hf O Hf O Hf O O O O Hf O O O Hf O O O O Hf O P P P O O O O O O O O P O P O Ba Ba P O O O O O O", "tags": "0111010000010110100011110101010100000000111101111010001110010101110110011122112221212211122212112211221222211112112111221212121112222212112211211111111111111111111111111", "positions_angstrom": [[0.079, 10.281, 7.573], [1.451, 3.26, 12.856], [6.895, 6.617, 9.844], [0.841, 3.462, 9.679], [1.404, 2.57, 7.369], [6.777, 3.674, 8.914], [5.028, 10.358, 6.938], [2.867, 2.865, 5.259], [10.083, 4.404, 7.593], [9.795, 4.608, 5.982], [2.537, 8.238, 8.342], [1.437, 2.051, 11.711], [1.362, 2.436, 5.748], [9.226, 8.571, 12.03], [6.404, 10.616, 10.63], [9.0, 10.304, 5.414], [8.484, 6.906, 10.143], [5.268, 10.115, 8.517], [1.043, 3.939, 8.169], [8.203, 4.44, 5.63], [8.574, 9.438, 9.462], [5.995, 6.214, 11.152], [4.508, 4.157, 11.78], [0.309, 8.564, 10.01], [4.459, 1.349, 6.634], [0.202, 3.367, 13.829], [0.972, 0.906, 5.358], [4.455, 8.959, 11.001], [0.024, 10.211, 5.936], [1.492, 4.707, 12.078], [4.045, 9.175, 6.404], [5.964, 1.605, 10.976], [6.815, 3.069, 7.413], [0.403, 8.743, 5.414], [2.076, 5.134, 7.774], [9.358, 0.05, 8.626], [3.682, 5.298, 7.996], [0.218, 3.483, 5.221], [10.279, 6.094, 5.532], [7.656, 1.917, 5.295], [4.507, 5.588, 11.081], [1.045, 7.332, 12.525], [9.373, 6.54, 13.734], [2.91, 2.986, 13.566], [0.621, 7.326, 6.155], [4.022, 5.356, 9.559], [8.122, 3.582, 9.895], [5.519, 9.363, 9.932], [9.599, 2.608, 11.532], [2.228, 7.192, 5.944], [10.119, 7.817, 13.175], [4.264, 2.882, 6.105], [7.805, 0.562, 6.159], [8.265, 0.832, 7.704], [0.323, 2.192, 10.543], [5.77, 2.665, 9.725], [6.672, 5.311, 8.842], [6.435, 10.212, 6.155], [4.238, 3.925, 7.363], [1.78, 6.214, 11.619], [4.31, 6.599, 7.243], [1.441, 6.382, 10.033], [3.308, 7.849, 6.953], [4.365, 3.006, 12.867], [1.181, 7.642, 9.02], [10.181, 1.008, 9.684], [7.058, 3.302, 5.842], [9.249, 8.33, 10.435], [3.379, 6.48, 11.834], [5.545, 3.432, 5.226], [0.199, 7.421, 7.739], [9.442, 2.407, 18.422], [10.582, 7.414, 21.1], [4.128, 9.665, 18.028], [4.732, 3.864, 23.2], [0.85, 3.866, 24.674], [7.062, 9.352, 20.82], [5.674, 8.629, 17.31], [6.148, 5.619, 22.717], [3.618, 5.614, 22.912], [3.292, 0.362, 24.723], [7.437, 0.847, 20.217], [7.396, 2.113, 24.3], [3.819, 5.538, 20.18], [8.869, 5.614, 22.912], [7.397, 9.112, 24.3], [5.431, 9.422, 15.614], [1.945, 8.872, 19.257], [5.478, 3.257, 14.04], [8.541, 7.362, 24.724], [6.101, 3.867, 24.672], [6.145, 2.116, 22.715], [1.049, 6.081, 17.248], [2.147, 9.111, 24.302], [10.096, 3.691, 21.157], [2.363, 0.164, 20.956], [2.146, 5.612, 24.303], [4.733, 7.364, 23.201], [9.412, 9.308, 19.147], [1.96, 6.223, 19.119], [2.146, 2.113, 24.3], [0.851, 0.366, 24.674], [10.313, 5.168, 15.98], [9.984, 3.864, 23.2], [9.983, 7.365, 23.2], [0.85, 7.368, 24.676], [0.896, 2.117, 22.717], [7.397, 3.405, 20.562], [9.962, 0.459, 21.117], [9.342, 4.715, 14.444], [7.405, 5.628, 20.738], [3.619, 9.113, 22.912], [5.132, 4.394, 16.143], [0.457, 5.484, 20.415], [8.542, 0.362, 24.723], [2.224, 4.228, 20.753], [9.03, 2.163, 20.38], [4.082, 1.924, 19.472], [3.291, 7.36, 24.725], [3.618, 2.115, 22.911], [7.698, 7.554, 21.163], [8.868, 9.114, 22.912], [3.75, 9.329, 20.002], [3.292, 3.863, 24.726], [4.017, 4.666, 18.264], [9.982, 0.364, 23.199], [5.097, 0.195, 21.144], [5.803, 2.111, 20.575], [4.687, 3.772, 21.154], [4.732, 0.364, 23.199], [6.1, 0.368, 24.673], [0.898, 5.618, 22.718], [8.869, 2.115, 22.91], [6.1, 7.367, 24.676], [0.612, 9.294, 20.559], [0.897, 9.117, 22.716], [10.129, 9.496, 16.719], [7.833, 8.59, 17.329], [7.397, 5.612, 24.302], [6.147, 9.117, 22.717], [5.777, 5.812, 19.744], [9.081, 5.579, 19.761], [8.542, 3.862, 24.725], [2.542, 2.215, 20.727], [7.402, 4.391, 15.1], [5.932, 4.587, 14.771], [4.192, 5.405, 16.966], [9.277, 8.61, 17.794], [10.401, 8.948, 14.308], [0.577, 4.314, 18.388], [5.904, 8.815, 19.434], [0.931, 2.401, 16.77], [4.922, 6.743, 17.018], [6.315, 8.025, 9.346], [3.956, 7.46, 20.944], [1.21, 2.039, 19.226], [0.741, 9.095, 15.642], [9.96, 7.263, 17.791], [8.262, 3.322, 11.436], [7.208, 2.264, 11.833], [4.496, 8.406, 13.542], [3.262, 1.248, 16.884], [0.409, 2.801, 18.103], [2.851, 5.535, 16.26], [4.736, 1.649, 12.052], [5.513, 5.832, 14.089], [1.744, 10.17, 15.465], [8.234, 4.487, 12.346], [1.336, 7.739, 15.969]]}, "run_times": ["melt and quench of 2 cells with the learned potential PET-MAD, 64 runs (169 atoms): 2,009 to 7,471 s each on 4 vCPUs (AMD EPYC, Intel Xeon).", "r²SCAN relaxation, 128 runs (169 atoms): 152 to 1,384 s each on 16 vCPUs (AMD EPYC, Intel Xeon).", "HSE06 single point, 4 runs (169 atoms): 619 to 763 s each on 16 vCPUs (AMD EPYC)."]}